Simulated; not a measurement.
{"material": "4 layers of WSe₂, stacked as AbA BcB AbA BcB, in a vertical field", "series": ["4 layers of WSe₂, stacked as AbA BcB AbA BcB: the vertical field changes"], "method": "Plane-wave PAW DFT in VASP, for free-standing layers, in r²SCAN+rVV10, rev-vdW-DF2 and LDA at 380 eV and 12×12 k-points. Each method's structures were relaxed with no field or carriers, and their atoms are held, so only the electrons respond. A uniform field is applied across the layers, with a dipole correction. The stated field is the one in the vacuum, which is D/ε₀, and is positive upward. HSE06 gives single points on the r²SCAN+rVV10 structures, at 350 eV and 6×6 k-points. Levels are generalised Kohn–Sham ones, on the mesh and the lines of symmetry, or for HSE06 on its mesh and at the main method's edges and valleys. There is no spin or spin–orbit coupling. Each layer's type of structure is assumed, and it may never have been made in that form. The FFT grids are set by hand, so that compared runs share them, and VASP warns wherever one is under its accurate size.", "definitions": "A stacking's letters are its planes' sites from the bottom, with capitals for the anions and a space between layers. The potential's step is the electrostatic potential in the vacuum above less that below, and so is positive where the dipole points up. Here the applied field's own drop is taken out, so the step has the layers' own dipole and the induced one. The screened thickness is the step's slope against the field, which for a uniform slab is its thickness times 1 − 1/ε. A gap is null where it wasn't calculated, or where the vacuum's own levels come near the conduction edge. Each list runs over the stated points.", "known_errors": ["The response to a field wasn't checked against measurements. With no field, r²SCAN+rVV10's steps are 10% off measured ones in bilayers and 20% in thicker stacks, for BN and dichalcogenides. It puts MoS₂'s above those of WS₂, MoSe₂ and WSe₂, where the one study of all four puts it lowest.", "With the atoms held, the lattice's own response is missing.", "Band edges and gaps weren't checked against measurements. These methods' gaps, HSE06's included, are usually under a free layer's quasiparticle gap."], "fields_V_per_nm": [-2, -1, -0.4, 0, 0.4, 1, 2], "stack": {"potential's_step_mV": {"r²SCAN+rVV10": [-4488.4, -2266.7, -935.0, -47.1, 840.7, 2172.5, 4392.1], "rev-vdW-DF2": [-4592.4, -2321.6, -960.9, -53.5, 853.9, 2214.7, 4484.2], "LDA": [-4569.2, -2317.3, -967.5, -67.3, 832.8, 2181.5, 4433.2], "HSE06": [-4448.5, null, null, -44.2, null, null, 4359.9]}, "screened_thickness_A": {"r²SCAN+rVV10": 22.2, "rev-vdW-DF2": 22.69, "LDA": 22.51, "HSE06": 22.02}, "gap_eV": {"r²SCAN+rVV10": [1.018, 1.216, 1.28, 1.297, 1.286, 1.217, 0.97], "rev-vdW-DF2": [0.91, 1.039, 1.087, 1.1, 1.093, 1.045, 0.896], "LDA": [0.874, 0.976, 1.014, 1.024, 1.02, 0.986, 0.87], "HSE06": [1.369, null, null, 1.693, null, null, 1.325]}}, "r²SCAN+rVV10_structure_of_the_stack": {"cell_A": [[2.8606, -1.6516, 0.0], [2.8606, 1.6516, 0.0], [0.0, 0.0, 37.0]], "fractional_positions": {"Se": "0.0000 0.0000 0.1868; 0.0000 0.0000 0.2769; 0.3333 0.3333 0.3656; 0.3333 0.3333 0.4557; 0.0000 0.0000 0.5443; 0.0000 0.0000 0.6344; 0.3333 0.3333 0.7231; 0.3333 0.3333 0.8132", "W": "0.3333 0.3333 0.2318; 0.6667 0.6667 0.4107; 0.3333 0.3333 0.5893; 0.6667 0.6667 0.7682"}}, "run_times": ["r²SCAN+rVV10 relaxation in VASP, 2 runs (3 atoms): 64 to 112 s each on 8 vCPUs (AMD EPYC).", "r²SCAN+rVV10 relaxation in VASP (12 atoms): 420 s on 16 vCPUs (AMD EPYC).", "r²SCAN+rVV10 single point and bands in a field in VASP, 6 runs (12 atoms): 209 to 913 s each on 32 vCPUs (AMD EPYC, Intel Xeon).", "r²SCAN+rVV10 single point and bands in VASP (12 atoms): 219 s on 32 vCPUs (AMD EPYC).", "rev-vdW-DF2 relaxation in VASP, 2 runs (3 to 12 atoms): 74 to 492 s each on 8 vCPUs (AMD EPYC).", "rev-vdW-DF2 single point and bands in a field in VASP, 6 runs (12 atoms): 122 to 961 s each on 16 vCPUs (AMD EPYC, Intel Xeon).", "rev-vdW-DF2 single point and bands in VASP (12 atoms): 157 s on 16 vCPUs (Intel Xeon).", "LDA relaxation in VASP, 2 runs (3 to 12 atoms): 29 to 517 s each on 8 vCPUs (AMD EPYC).", "LDA single point and bands in a field in VASP, 6 runs (12 atoms): 121 to 648 s each on 16 vCPUs (AMD EPYC).", "LDA single point and bands in VASP (12 atoms): 142 s on 16 vCPUs (AMD EPYC).", "HSE06-D3(BJ) single point in VASP, 3 runs (12 atoms): 1,396 to 2,521 s each on 32 vCPUs (AMD EPYC)."]}